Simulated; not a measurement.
{"formula": "Sc2TeS2", "space_group": "Immm", "property": "point defect", "of": {"defect": "S vacancy"}, "method": {"name": "DD-RSH-CAM supercell at one k-point, with the atoms held where r²SCAN+rVV10 left them after a search in PBEsol, and corrected for its size", "program": "VASP 6.6.1, with our DFT code for the band gap and the permittivities, and pydefect 0.10.1 for the correction", "known_error": "Seven anion vacancies' levels were 0.2 eV from measured ones on average."}, "notes": ["Charges from +2 to 0 were calculated, in a supercell of 50 atoms whose images lie 10.9 Å apart. There, at one mean-value k-point, away from Γ, VASP relaxed five defect structures with PBEsol, and then, with r²SCAN+rVV10, the best at each charge that the defect held. A relaxation stops, often at its first step in the second functional, once it is predicted to gain under 4 meV more in the first or 8 meV in the second, and that gain is counted. One that runs out of steps may have up to 50 meV left. The size correction (after Kumagai and Oba) uses a static permittivity of 17 to 24 by axis.", "The remaining notes are on the crystal's structure and ground state.", "Without spin–orbit coupling, a narrow gap in r²SCAN+rVV10 of a compound of Sb, Te, Hg or Tl can be too wide as well as too narrow."], "caution": "Some of these results are doubtful; see the notes after them.", "values": {"host_band_gap_eV": 1.77, "stable_charges": [2, 1, 0], "further_charges_may_be_stable": true, "transition_levels": [{"charges": "+2/+1", "above_valence_band_eV": 1.1, "below_conduction_band_eV": 0.67}, {"charges": "+1/0", "above_valence_band_eV": 1.48, "below_conduction_band_eV": 0.29}]}, "structure": {"cell": {"a": 3.9, "b": 5.079, "c": 12.531}, "sites": [["Sc", "4i", 0, 0, 0.1707], ["Te", "2b", 0, 0.5, 0.5], ["S", "4j", 0.5, 0, 0.3044]], "relaxed_in": "r²SCAN+rVV10", "starting_structure": "a calculated one, made by putting other elements into a structure from the Materials Project or the Crystallography Open Database and relaxing it with the learned potential PET-OMat"}, "ground_state": {"method": "r²SCAN+rVV10", "program": "our DFT code", "energy_above_hull_meV_per_atom": 25, "magnetic_order": "none"}, "notes_on_the_results": {"notes": ["VASP then ran DD-RSH-CAM on three of the defect's structures and on the perfect cell, with the atoms held. Those are the states that were stable in r²SCAN or might become so, and the hybrid hasn't tested any other charge. The valence-band top is the perfect cell's highest level, moved by r²SCAN's step from its k-point to the true top, and the gap of 1.8 eV is DD-RSH-CAM's by our DFT code. These values leave out spin–orbit coupling, which narrows the ground state's gap by 0.08 eV. DD-RSH-CAM's share of exact exchange falls from 100% at short range to 11% at long range, which is the inverse of the crystal's electronic permittivity, and is half way between at 0.4 Å.", "As the Fermi level rises through the gap, the defect's charge goes from +2 to +1, then 0. (+2/+1) lies 1.10 eV above the valence-band top and 0.67 eV below the conduction-band bottom. (+1/0) lies 1.48 eV above the valence-band top and 0.29 eV below the conduction-band bottom. No negative state was found to be stable in the gap.", "Counting from the valence-band top, the study from r²SCAN+rVV10's energies, in HSE06's gap of 1.5 eV, has (+2/+1) at 0.86 eV; (+1/0) at 1.22 eV. That puts (+2/+1) 0.66 eV and (+1/0) 0.30 eV below HSE06's conduction-band bottom. Not all of that study's levels are settled.", "At a charge of +2, its 4 nearest Sc (at first 2.57 Å away) move about 0.3 Å outwards. At a charge of +1, with one unpaired electron and 80% of the atoms' spin on four Sc, its 4 nearest Sc (at first 2.57 Å away) move about 0.15 Å outwards. At a charge of 0, its 4 nearest Sc (at first 2.57 Å away) move about 0.05 Å outwards.", "No run was made at a negative charge, since the search stops where PBEsol shows no level of the defect's own for more electrons, so such a state isn't ruled out."]}, "run_times": {"this_property": ["Our DFT code, r²SCAN DFPT permittivity and Born charges with their ground state (5 atoms, 144 k-points, 576-point k-mesh for the density and further k-points of its own for the field's response): 72 s on 4 vCPUs (AMD EPYC).", "Our DFT code, RPA@r²SCAN dielectric matrix at one q-point with its ground state (5 atoms, 9 k-points, 1,114 empty bands, 150 eV screening cutoff): 15 s on 16 vCPUs (Intel Xeon).", "Our DFT code, DD-RSH-CAM single point (5 atoms, 144 k-points): 43 s on 16 vCPUs (Intel Xeon).", "Our DFT code, DD-RSH-CAM's screened stand-in single point with band energies (5 atoms, 144 k-points, bands at 6 k-points): 74 s on 16 vCPUs (Intel Xeon).", "Our DFT code, r²SCAN single point, 2 runs (5 atoms): 5 s (72 k-points) and 12 s (320 k-points) on 4 vCPUs (AMD EPYC).", "Our DFT code, r²SCAN single point with band energies, 3 runs (5 atoms, 72 k-points): from 7 s (bands at 12 k-points) to 46 s (bands at 109 k-points) on 4 vCPUs, summing to 61 s.", "Our DFT code, HSE06 single point with band energies (5 atoms, 144 k-points, bands at 6 k-points): 1.8 min on 16 vCPUs (Intel Xeon).", "Our DFT code, r²SCAN single point with band energies (5 atoms, 243 k-points, bands at 4 k-points): 4 s on 4 vCPUs (AMD EPYC 9R45).", "Our DFT code, r²SCAN DFPT Γ-point phonons, permittivity and Born charges with their ground state (5 atoms, 144 k-points, 576-point k-mesh for the density and further k-points of its own for the field's response): 1.9 min on 4 vCPUs (Intel Xeon Platinum 8375C).", "pydefect, finite-size charge corrections, 7 runs: 2 to 3 s each on 4 vCPUs, summing to 15 s.", "Its runs, timed or not, include those on the perfect crystal, and the semilocal search for the defect's structures."]}}